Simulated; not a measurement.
{"formula": "ScZr2Sb", "space_group": "Cmcm", "property": "optical response and colour of a metal", "method": {"name": "r²SCAN", "program": "dft", "known_error": "In our tests on 21 metals, its reflectance near 633 nm missed the measured one by 4 percentage points in the median, but by 19 to 28 in copper, TiN and AuAl₂, and in an earlier test by 38 in VN."}, "notes": ["The spectrum is that of independent particles, without local fields or spin–orbit coupling. The free electrons' damping isn't calculated, but taken as 0.1 eV. The transitions between bands are smeared by 0.1 eV, and their lifetimes, which would smooth peaks and dips, are left out.", "A reflectance is a flat surface's at normal incidence, and the colour is that of its mirror reflection in daylight. They and ε are means over polarisations. The film is free-standing and has that mean ε, and the sunlight is AM1.5G. The sphere is far smaller than the wavelength, and a value for a range is a mean over photon energy.", "The lowest plasmon is taken as the first energy at which ε₁ rises through zero with an ε₂ under 2, or under 5 if that zero is sharp. The strongest peak of energy loss can lie far higher. Over 8 eV ε₁ often grazes zero, so the plasmon can be many eV wide, and another zero could have counted. Its energy hasn't been tested against measurement."], "values": {"unscreened_plasma_energy_of_free_electrons_eV": 2.67, "least_unscreened_plasma_energy_over_polarisations_eV": 2.19, "polarisation_of_plasmon_and_onset": "along c", "lowest_plasmon_eV": 16.55, "interband_onset_eV": null, "reflectance_percent": {"450 nm": 45, "550 nm": 47, "633 nm": 46, "650 nm": 48}, "permittivity_at_633_nm": {"ε1": 2.0, "ε2": 15}, "interband_ε2": {"0.5 eV": 51, "0.75 eV": 42, "1 eV": 30, "1.25 eV": 24, "1.5 eV": 21, "2 eV": 14, "3 eV": 14, "5 eV": 9.9}, "colour_CIELAB": {"L*": 74, "a*": -2, "b*": 1, "C*": 2}, "sunlight_absorbed_by_an_opaque_piece_percent": 47, "daylight_through_a_10_nm_film_percent": 29, "width_of_hyperbolic_range_eV": 0.0, "absorption_of_a_small_sphere_in_water_um2_per_um3": {"400 to 700 nm": 15, "700 to 1350 nm": 6.1}, "mean_interband_ε2_from_800_to_2500_nm": 32}, "structure": {"cell": {"a": 4.257, "b": 20.637, "c": 4.276}, "sites": [["Sc", "4c", 0, 0.1912, 0.25], ["Zr", "4c", 0, 0.5569, 0.25], ["Zr", "4c", 0, 0.943, 0.25], ["Sb", "4c", 0, 0.3323, 0.25]], "relaxed_in": "r²SCAN", "starting_structure": "a calculated one from the Alexandria database"}, "ground_state": {"method": "r²SCAN", "program": "dft", "energy_above_hull_meV_per_atom": 0, "magnetic_order": "none"}, "notes_on_the_results": {"notes": ["The free electrons' plasma energy is 2.67 eV (2.8 along a, 2.2 along b and 3.0 along c). The plasmon is given for light polarised along c, where the crystal conducts best. That polarisation's ε₁ first rises through zero at 1.44 eV, but with an ε₂ of 18 that is too damped to count as a plasmon. The lowest zero that is sharp, or has little loss, is the plasmon at 16.55 eV.", "For light polarised along c, the ε₂ of the transitions between bands is already over 1 at 0.3 eV, the lowest energy that is looked at, so no onset is given. A clear window, in which it stays under 1 just above the plasmon, is looked for only where the plasmon lies under 5 eV.", "At 633 nm, depending on the polarisation, it reflects 46% along a, 50% along b and 44% along c, a contrast of 6 points.", "The absorption of a small sphere of it in water has no strong, clear peak between 0.5 and 5 eV, but rises to 52 μm² per μm³ by 5 eV. The sphere's plasmon needs ε₁ near −3.5 and a small ε₂.", "From 0.32 eV to 1.43 eV, ε₁ is negative for one polarisation and positive for another, and that is the widest of several such stretches. But to count as hyperbolic it has to be larger in size than ε₂ in both, and no such range is 0.05 eV wide. Within that stretch it comes nearest at 0.58 eV, where ε is −13 + 57i along a, 19 + 41i along b and −24 + 52i along c."]}, "run_times": {"this_property": ["r²SCAN single point with independent-particle optics (8 atoms, 360 k-points, 83 empty bands, k·p interpolation between the k-points): 21 min on 4 vCPUs (AMD EPYC)."]}}